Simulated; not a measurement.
{"formula": "MoO2", "space_group": "P4_2/mnm", "property": "orbital make-up of the electronic states", "method": {"name": "r²SCAN+U (U = 2.7 eV on Mo), with Löwdin's projections of the states", "program": "our DFT code", "known_error": "In our tests on eleven compounds of Cr to Ni, VASP's U, which acts on other orbitals than our DFT code's, gave the d states 1 to 9 points more of the valence edge, in one made the lowest empty state another band's, and moved the d states' centre up by up to 0.4 eV and the anion's p down by up to 0.6 in the five where those were compared, while another choice of orbitals often changes a share by 10 to 60% of itself."}, "notes": ["Our DFT code projects the states on free atoms' orbitals, made orthogonal by Löwdin's method, and our own script averages over energy, so counts and shares are approximate.", "A shell's centre is the mean energy of the middle 80% of its filled states, over all its element's atoms, and its marks are the means around their 10% and 90% points. Its count includes its share of the bonds, so a formally empty shell has one too.", "What a shell has below the lowest energy that is counted, as in the 2s bands of N, O and F, is left out, so its count can be short.", "Energies are from the Fermi level, and states are counted down to −12 eV. A shell may have gaps between its marks, so its centre is a mean and needn't be a level. Weight in a distant band can pull a mark far out, and the centre too.", "The U lowers the filled states of the shell that it acts on and raises the empty ones, so these figures depend on its size.", "Densities of states are of both spins, and are converged to about 5%, except beside narrow peaks and in dips. Those at the Fermi level are averaged over about 0.1 eV, so beside a steep edge they take in its tail.", "The rest of the states lies in shells that aren't named, such as most elements' outer s, or in no orbital, as between the atoms. Most metals' empty p shells aren't projected on, so their neighbours' counts and shares take in part of that weight.", "The remaining notes are on the crystal's structure and ground state.", "r²SCAN+U can choose the wrong magnetic order, or give one to a crystal that really has none."], "caution": "The crystal's structure or ground state is in some doubt; see the notes after the results.", "values": {"filled_shells": {"Mo 4d": {"electrons_per_atom": 3.7, "centre_eV": -4.04, "lower_mark_eV": -7.1, "upper_mark_eV": -0.8}, "O 2p": {"electrons_per_atom": 4.9, "centre_eV": -4.61, "lower_mark_eV": -6.8, "upper_mark_eV": -2.5}}, "states_at_the_fermi_level_per_eV_per_atom": 0.098, "mean_states_per_eV_per_atom_in_ranges_from_the_fermi_level": {"−1.5 to 0 eV": 0.36, "−0.3 to 0 eV": 0.14, "0 to 0.3 eV": 0.088, "0 to 1.5 eV": 0.19}, "shares_at_the_fermi_level_percent": {"Mo 4d": 60, "O 2p": 37, "the rest": 3}, "states_at_the_fermi_level_per_eV_per_atom_of_its_element": {"Mo 4d": 0.18, "O 2p": 0.054}}, "structure": {"cell": {"a": 4.655, "c": 3.201}, "sites": [["Mo", "2a", 0, 0, 0], ["O", "4f", 0.3033, 0.3033, 0]], "relaxed_in": "r²SCAN+U (U = 2.7 eV on Mo)", "starting_structure": "a calculated one from the Materials Project"}, "ground_state": {"method": "r²SCAN+U", "program": "our DFT code", "energy_above_hull_meV_per_atom": 0, "magnetic_order": "ferromagnetic"}, "notes_on_the_results": {"notes": ["Within 1.5 eV of the Fermi level the density of states, per eV and atom and averaged over about 0.1 eV, is highest (0.76) at −1.45 eV. It stays above half of that from −1.63 to −1.02 eV. Within 1.5 eV of the Fermi level it is lowest (0.084) at +0.10 eV.", "The remaining notes are on the crystal's structure and ground state.", "The crystal's relaxation moved far from the starting structure.", "The crystal's relaxation began in space group P2_1/c with 12 atoms in the primitive cell, and ended within 0.03 Å of the higher symmetry of space group P4_2/mnm.", "Learned potentials relaxed some other structures of this formula and put them higher, and DFT didn't calculate them, so one may still be lower.", "The electrons with a U may settle in several states, and this is the lowest that a search found in this cell.", "The crystal comes out as a metal with its U, which suits insulators: a U favours moments, and an order of charges or orbitals that would open a gap can be missed.", "A U works against bonds between atoms of Mo or W, and favours moments in their place: in our tests with r²SCAN, it removed the pairs of MoO₂'s measured structure, and took the real La₂Mo₂O₇ from 9 to 67 meV per atom above the hull. Here such atoms have moments and lie near enough to bond, so those moments, the structure and any gap may be false, and the crystal may seem more stable than it is."]}, "run_times": {"this_property": ["Our DFT code, r²SCAN+U single point with density of states (12 atoms, 392 k-points, 2,366-point k-mesh for the density of states, spin-polarised): 1.8 min on 16 vCPUs (Intel Xeon)."]}}